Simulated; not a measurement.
{"formula": "Cu2V2O7", "space_group": "P-1", "property": "relaxed structure and formation energy", "method": {"name": "r²SCAN", "program": "dft", "known_error": "On oxides and halides in our tests, it missed measured formation enthalpies by 0.07 eV per atom and volumes by 1% on average. Its competing phases and elements may have used any of our builds. Put on one zero, their energies agreed within 0.13 meV per atom in nine of ten, but about one magnetic run in fifty ended in another state."}, "notes": ["The hull is built from a list of measured and predicted phases of these elements, in the same method. Most of those were relaxed by a learned potential and then loosely by DFT, which in a few left the potential's cell as it was.", "In our tests the cohesive energies of 22 transition metals missed by 0.4 eV per atom on average, and a compound carries its elements' errors in proportion.", "A label such as Cu1 counts that element's sites, in the structure's order.", "The formation energy is relative to fcc Cu, bcc V and O₂ molecules.", "A real form can lie above another if it is made at high pressure or temperature. DFT can also misrank two forms, as r²SCAN puts rutile above anatase, and hcp Co above bcc.", "r²SCAN can choose the wrong magnetic order, or give one to a crystal that really has none."], "caution": "Some of these results are doubtful; see the notes after them.", "structure": {"cell": {"a": 5.048, "b": 5.821, "c": 9.402, "alpha": 99.44, "beta": 97.53, "gamma": 97.27}, "sites": [["Cu", "2i", 0.2177, 0.3502, 0.4957], ["Cu", "2i", 0.2317, 0.3524, 0.9886], ["V", "2i", 0.2117, 0.7628, 0.802], ["V", "2i", 0.3342, 0.8317, 0.2818], ["O", "2i", 0.0558, 0.189, 0.1187], ["O", "2i", 0.0848, 0.6786, 0.1496], ["O", "2i", 0.1141, 0.6198, 0.6221], ["O", "2i", 0.2275, 0.044, 0.3914], ["O", "2i", 0.3995, 0.0427, 0.8083], ["O", "2i", 0.41, 0.5986, 0.8963], ["O", "2i", 0.4534, 0.6354, 0.38]], "relaxed_in": "r²SCAN", "before_relaxation": {"source": "a measured one from the Crystallography Open Database", "space_group": "P-1", "cell": {"a": 5.087, "b": 5.823, "c": 9.402, "alpha": 99.78, "beta": 97.25, "gamma": 97.2}, "sites": [["Cu", "2i", 0.2191, 0.3542, 0.4934], ["Cu", "2i", 0.2366, 0.3451, 0.983], ["V", "2i", 0.2148, 0.7696, 0.8027], ["V", "2i", 0.3363, 0.8251, 0.2812], ["O", "2i", 0.0498, 0.1864, 0.1176], ["O", "2i", 0.0855, 0.6774, 0.1502], ["O", "2i", 0.1154, 0.6248, 0.6226], ["O", "2i", 0.2363, 0.0429, 0.3904], ["O", "2i", 0.3949, 0.055, 0.8109], ["O", "2i", 0.4115, 0.6078, 0.8977], ["O", "2i", 0.4514, 0.6293, 0.3805]]}}, "values": {"formation_energy_eV_per_atom": -1.882, "energy_above_hull_meV_per_atom": 6, "cohesive_energy_eV_per_atom": 5.25, "band_gap_eV": 1.27, "gap_is_direct": false, "least_direct_gap_eV": 1.35, "density_g_per_cm3": 4.24, "volume_Å3_per_atom": 12.14, "magnetic_order": "antiferromagnetic", "kind_of_order_is_decided_in_this_method": true, "net_moment_μB_per_formula_unit": 0.0, "dimensions_of_bonding": 3, "is_polar": false, "nearest_neighbours_Å": {"V–O": 1.66, "Cu–O": 1.88}, "neighbours": {"Cu1": "5 O (4 at 1.88 to 1.98 and 1 at 2.41 Å) [distorted CuO₅ square pyramid]", "Cu2": "6 O (4 at 1.89 to 1.98 and 2 at 2.48 to 2.57 Å) [CuO₆ octahedron, uneven bonds, angles 78 to 107°]", "V1 and V2": "4 O at 1.66 to 1.82 Å [VO₄ tetrahedron, angles 106 to 113°]", "O1 and O4": "1 V at 1.66 to 1.67 Å and 1 Cu at 1.90 to 1.91 Å (V–O–Cu 131 to 159°)", "O2 and O7": "1 V at 1.69 to 1.70 Å and 2 Cu (1 at 1.88 to 1.89 and 1 at 2.41 to 2.48 Å)", "O3 and O6": "1 V at 1.73 to 1.74 Å and 2 Cu at 1.93 to 1.98 Å", "O5": "2 V at 1.77 and 1.82 Å (137° apart) and 1 Cu at 2.57 Å"}, "shortest_distances_of_other_pairs_Å": {"Cu–Cu": 2.97, "Cu–V": 3.19, "V–V": 3.34}, "lowest_mixture_of_other_formulas": [{"formula": "Cu3V2O8", "space_group": "P2_1/c", "share_of_atoms": 0.591, "formation_energy_eV_per_atom": -1.714, "structure_is_from": "the Materials Project"}, {"formula": "CuV2O6", "space_group": "P-1", "share_of_atoms": 0.409, "formation_energy_eV_per_atom": -2.122, "structure_is_from": "the Materials Project"}], "energy_above_that_mixture_meV_per_atom": 0}, "measured": ["Measured at an unlisted temperature: a = 5.087 Å, b = 5.823 Å, c = 9.402 Å, α = 99.78°, β = 97.25° and γ = 97.20° (Krivovichev et al., The Canadian Mineralogist, 2005; COD 9004905). The relaxed volume is 0.8% smaller. In the measured cell, the relaxed fractional coordinates put every atom within 0.08 Å of its measured place.", "The measured bulk modulus is 67 ± 8 GPa, at room temperature, by x-ray diffraction under pressure, on a single crystal (Turnbull et al., Inorganic Chemistry, 2022).", "Measured on Cu2V2O7 (C2/c): band gap 1.91 eV (optical absorption edge).", "Measured on Cu2V2O7 (phase not stated): band gap 2.2 eV (sonication-assisted sol-gel sample).", "Measured on Cu2V2O7 (β (ziesite), C2/c): density 3.86 g/cm³ (measured specific gravity, synthetic).", "Measured on Cu2V2O7 (β (ziesite), C2/c): density 3.869 g/cm³ (calculated from X-ray cell).", "Measured: volume 12.24 Å³/atom (diffraction)."], "notes_on_the_results": {"notes": ["DFT reaches this structure both by itself and after a learned potential has taken the relaxation's first steps. No distortion of lower symmetry was looked for, except any that an order of spins or orbitals brings, so the crystal may be unstable against one.", "Through its 5 O, Cu1 shares edges with 2 Cu, and corners with 5 V. Through its 6 O, Cu2 shares edges with 2 Cu, and corners with 7 V. Through its 4 O, each V shares corners with 6 Cu and 1 V (V–O–V 137°).", "The crystal lies 6 meV per atom above another structure of this formula, a measured one (COD 9009357) in space group C2/c. That structure has a formation energy of −1.888 eV per atom and 13.2 Å³ per atom, and is listed with 22 atoms in its primitive cell. On its own mesh of k-points, that structure's gap is 1.3 eV in r²SCAN (a full calculation may find another magnetic order, and a gap that differs by about 1 eV).", "The band gap is indirect, from the zone-boundary point k = (0.5, 0, −0.5) to the zone-boundary point k = (0, 0.5, −0.5). The least direct gap lies at the zone-boundary point k = (0, 0.5, −0.5). Here k is in the reciprocal axes of the conventional cell.", "Without a U, the gap in r²SCAN of a compound with moments on an open d shell can be several times too narrow."]}, "run_times": {"relaxation_and_ground_state": ["The learned potential PET-OMat, first guess at the structure, which DFT may not use (22 atoms): 9 s on 4 vCPUs (Intel Xeon).", "r²SCAN single point, 44 runs (spin-polarised): from 6 s (22 atoms, 40 k-points, light settings) to 52 s (22 atoms, 160 k-points) on 16 vCPUs, summing to 12 min.", "r²SCAN single point (22 atoms, 40 k-points, light settings): 14 s on 4 vCPUs (AMD EPYC).", "r²SCAN relaxation, 5 runs (22 atoms, spin-polarised): from 14 s (40 k-points, 2 steps) to 38 s (80 k-points, 8 steps) on 16 vCPUs (AMD EPYC), summing to 2.2 min.", "r²SCAN single point with band energies, 2 runs (22 atoms, 160 k-points, spin-polarised): 60 s (bands at 45 k-points) and 1.8 min (bands at 159 k-points) on 16 vCPUs (AMD EPYC).", "Together these used 4.4 vCPU-hours."]}}